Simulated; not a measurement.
{"formula": "Y2RuO6", "space_group": "P2_1/c", "property": "electric field gradients and quadrupole couplings", "method": {"name": "r²SCAN", "program": "dft", "known_error": "In our tests on 74 crystals, none a known magnet or with a U, 83 quadrupole couplings lay typically 10% from the measured ones, but small ones can be far off, and in four salts with nearly degenerate d orbitals Fe's Mössbauer splittings were mostly 1.6 to 3 times too large."}, "notes": ["The gradients are for atoms at rest. Vzz is the tensor's principal value of largest size. A coupling is the size of eQVzz/h, for the isotope's tabulated quadrupole moment Q (Stone, IAEA, INDC(NDS)-0833, 2021). A site's number counts its element's sites in the structure's order.", "The gradients are those of the magnetic state, whose order, uneven filling of the orbitals or slight distortion can give a site a gradient or an asymmetry that the structure's symmetry forbids. Where it makes a site's atoms differ, the largest is given. An NQR line leaves out the hyperfine field of that order, which would split it.", "The remaining notes are on the crystal's structure and ground state.", "r²SCAN can choose the wrong magnetic order, or give one to a crystal that really has none."], "caution": "Some of these results are doubtful; see the notes after them.", "values": {"sites": {"Y": {"Vzz_1e21_V_per_m2": -6.63, "asymmetry": 0.66}, "Ru": {"Vzz_1e21_V_per_m2": -7.9, "asymmetry": 0.67, "isotope": "101Ru", "quadrupole_coupling_size_MHz": 87.9, "highest_NQR_line_MHz": 24.6}, "O1": {"Vzz_1e21_V_per_m2": 2.81, "asymmetry": 0.92, "Vzz_axis": "towards a neighbouring Ru", "isotope": "17O", "quadrupole_coupling_size_MHz": 1.74, "highest_NQR_line_MHz": 0.466}, "O2": {"Vzz_1e21_V_per_m2": 3.96, "asymmetry": 0.72, "Vzz_axis": "towards a neighbouring Ru", "isotope": "17O", "quadrupole_coupling_size_MHz": 2.45, "highest_NQR_line_MHz": 0.68}, "O3": {"Vzz_1e21_V_per_m2": 5.71, "asymmetry": 0.51, "Vzz_axis": "towards a neighbouring Ru", "isotope": "17O", "quadrupole_coupling_size_MHz": 3.53, "highest_NQR_line_MHz": 1.01}}}, "structure": {"cell": {"a": 5.336, "b": 5.832, "c": 8.641, "beta": 121.14}, "sites": [["Y", "4e", 0.3015, 0.0948, 0.7595], ["Ru", "2a", 0, 0, 0], ["O", "4e", 0.083, 0.0592, 0.2358], ["O", "4e", 0.2207, 0.7245, 0.0792], ["O", "4e", 0.3561, 0.1647, 0.056]], "relaxed_in": "r²SCAN", "starting_structure": "a calculated one from the Alexandria database"}, "ground_state": {"method": "r²SCAN", "program": "dft", "energy_above_hull_meV_per_atom": 85, "magnetic_order": "antiferromagnetic"}, "notes_on_the_results": {"notes": ["By Löwdin's projections, O1's p orbital along the axis of Vzz holds 1.57 electrons, and the two across it 1.64 each on average; O2's p orbital along the axis of Vzz holds 1.57 electrons, and the two across it 1.66 each on average; O3's p orbital along the axis of Vzz holds 1.55 electrons, and the two across it 1.69 each on average. These counts move charge from anions to cations, so they compare only between sites with like neighbours, and to about 0.03 electron. In our tests an imbalance of under 0.2 electron followed the gradient poorly.", "Where the asymmetry is near 1, Vzz's sign and axis say little.", "The remaining notes are on the crystal's structure and ground state.", "Without a U, the gap in r²SCAN of a compound with moments on an open d shell can be several times too narrow.", "The ground state leaves out spin–orbit coupling, which is strong on Ru, and can change or remove the moments, and with them the order and any gap."]}, "run_times": {"this_property": ["r²SCAN single point with electric field gradients (36 atoms, 200 k-points, spin-polarised): 51 s on 16 vCPUs (AMD EPYC).", "r²SCAN single point (36 atoms, 200 k-points, spin-polarised): 72 s on 16 vCPUs (AMD EPYC).", "Together these used 33 vCPU-minutes."]}}